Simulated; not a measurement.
{"formula": "CaBiO(CO3)F", "space_group": "Pcca", "property": "a calculation that gave no result", "of": {"calculation": "the study of a defect", "settings": {"put": "vacancy", "on": "Bi", "light": true}}, "method": {"name": "the study of a defect, for the crystal as relaxed in r²SCAN", "program": "VASP 6.6.1"}, "notes": ["The remaining notes are on the crystal's structure and ground state.", "With spin–orbit coupling a gap in r²SCAN is usually too narrow, so it needn't be nearer the real one than the gap without."], "structure": {"cell": {"a": 5.354, "b": 13.591, "c": 5.359}, "sites": [["Ca", "4c", 0, 0.4006, 0.25], ["Bi", "4c", 0, 0.0945, 0.25], ["C", "4c", 0, 0.7439, 0.25], ["O", "4c", 0, 0.8406, 0.25], ["O", "4d", 0.25, 0, 0.0027], ["O", "8f", 0.1482, 0.3007, 0.8973], ["F", "4e", 0.25, 0.5, 0.0125]], "relaxed_in": "r²SCAN", "starting_structure": "a measured one from the Crystallography Open Database"}, "ground_state": {"method": "r²SCAN", "program": "our DFT code", "energy_above_hull_meV_per_atom": 0, "magnetic_order": "none"}, "notes_on_the_results": {"notes": ["It was stopped before it finished.", "The remaining notes are on the crystal's structure and ground state.", "Without spin–orbit coupling, a wide gap in r²SCAN of an oxide of Bi is typically within about 10% of the measured edge of absorption."]}, "run_times": {"this_calculation": ["Our DFT code, r²SCAN single point (32 atoms, 36 k-points): 18 s on 4 vCPUs (AMD EPYC).", "Our DFT code, r²SCAN single point (32 atoms, 100 k-points): 11 s on 16 vCPUs (AMD EPYC).", "Our DFT code, r²SCAN DFPT Γ-point phonons, permittivity and Born charges with their ground state (32 atoms, 36 k-points, further k-points of its own for the field's response): 2.8 min on 16 vCPUs (AMD EPYC).", "Our DFT code, HSE06 single point with band energies (32 atoms, 36 k-points, bands at 1 k-point): 4.5 min on 16 vCPUs (AMD EPYC).", "Our DFT code, r²SCAN single point with band energies (32 atoms, 64 k-points, bands at 4 k-points): 11 s on 16 vCPUs (AMD EPYC).", "pydefect, finite-size charge corrections, 70 runs: 4 to 9 s each on 4 vCPUs, summing to 6.9 min."]}}